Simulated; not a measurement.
{"series": "C on Cd's site in different crystals", "what_changes": "the host, in order of its band gap", "about": "These values are gathered from the members' own records, and the series may have further members that aren't given here. A pair of members is compared in the methods that have both. The methods disagree on it if two put it in opposite orders, each by more than any stated margin, and it's otherwise too close to tell if one is within that margin. Signs are counted likewise. A percentage is null where the mean size is within the margin. Agreement between methods doesn't show that they're right.", "quantities": [{"quantity": "formation energy from the elements at 0 K, with the Fermi level in mid-gap, in eV", "methods_and_checks": ["The guest comes from its element at 0 K, and any atom that it replaces returns to its own, so no compound limits their chemical potentials. The Fermi level is in the middle of HSE06's gap, and each method has its own lowest charge there. The elements have r²SCAN's structures and magnetic orders in each method, but for weak moments and moves worth under 0.05 eV, and any change that r²SCAN found in a larger supercell is added in each. Unless it's noted otherwise, the r²SCAN and rev-vdW-DF2 values are VASP's, shifted by our DFT code's difference from it on single points in r²SCAN. The HSE06 value comes from the same code and supercells as its levels, with no dispersion forces. The rev-vdW-DF2 value comes from single points in VASP on r²SCAN's structures and spins, at each charge within 0.5 eV of the lowest in r²SCAN. HSE06's and rev-vdW-DF2's formation energies haven't been checked against measurements."], "members": [{"member": "CdSe (P6_3mc)", "r²SCAN+rVV10": 6.23, "rev-vdW-DF2": 5.37}, {"member": "CdTe (F-43m)", "r²SCAN+rVV10": 6.04, "HSE06": 6.39, "rev-vdW-DF2": 5.37}, {"member": "CdS (F-43m)", "note": "The charge in mid-gap is +1 in r²SCAN, +2 in HSE06, +2 in rev-vdW-DF2.", "r²SCAN": 5.72, "HSE06": 5.61, "rev-vdW-DF2": 5.21}, {"member": "CdS (P6_3mc)", "r²SCAN+rVV10": 5.59, "HSE06": 5.5, "rev-vdW-DF2": 5.09}, {"member": "Mg3CdTe4 (P-43m)", "r²SCAN+rVV10": 6.11, "HSE06": 6.46, "rev-vdW-DF2": 5.49}], "agreement": {"margin": 0.1, "all methods": {"on_each_member's_sign": {"agree": 5, "disagree": 0}, "on_each_pair's_order": {"agree": 6, "disagree": 1, "too_close_to_tell": 2}}, "r²SCAN+rVV10 against rev-vdW-DF2": {"on_each_member's_sign": {"agree": 4, "disagree": 0}, "on_each_pair's_order": {"agree": 3, "disagree": 1, "too_close_to_tell": 2}, "mean_difference": 0.663, "mean_absolute_difference_as_percent_of_the_mean_size": 12.4, "mean_absolute_difference_in_changes_between_members_as_percent_of_their_mean_size": 94.2}, "HSE06 against rev-vdW-DF2": {"on_each_member's_sign": {"agree": 4, "disagree": 0}, "on_each_pair's_order": {"agree": 5, "disagree": 0, "too_close_to_tell": 1}, "mean_difference": 0.7, "mean_absolute_difference_as_percent_of_the_mean_size": 13.2, "mean_absolute_difference_in_changes_between_members_as_percent_of_their_mean_size": 177.9}}}, {"quantity": "the donor level, at which it stops being positive, in eV below the conduction-band bottom", "methods_and_checks": ["Each member is one guest atom in a supercell at one k-point, corrected for the cell's size, and usually by a larger cell in r²SCAN, which in narrow gaps has four. With VASP its structures were searched for in PBEsol and relaxed in r²SCAN, with rVV10 where that is named. The hybrids HSE06 and DD-RSH-CAM, in our DFT code, start mainly from those and from each other's, and r²SCAN's levels are set against HSE06's band edges, so the three aren't independent. Spin–orbit coupling is left out. Where an element has several sites, members may be on different ones. A value that isn't settled is left out, and the members' own records have further doubts. On 104 measured levels r²SCAN was 14% of the gap off on average, which passed our mark. It missed on 3d metals on a site and in Ge. On 105 measured levels HSE06 was 13% of the gap off on average, which passed our mark. It missed on 3d metals on a site, on interstitials and in Ge. On 98 measured levels DD-RSH-CAM was 16% of the gap off on average, which passed our mark. It missed on 3d metals on a site, on interstitials, in Ge, on single acceptors, on interstitial hydrogen and on 3d metals. The tests of the method as it's run here weren't blind: the calculation, and our rules for which values count, were refined after results on those cases had been seen, though nothing was fitted to them. In earlier blind tests against measurement, all three passed our mark on hydrogen and missed it on single donors, and r²SCAN passed it on 3d metals and missed it on single acceptors. A level in the gap is never negative, so the tally of signs says nothing here."], "members": [{"member": "CdTe (F-43m)", "r²SCAN+rVV10": 1.01, "HSE06": 0.91, "DD-RSH-CAM": 1.17}, {"member": "CdS (F-43m)", "r²SCAN": 0.46, "HSE06": 0.4, "DD-RSH-CAM": 0.48}, {"member": "CdS (P6_3mc)", "r²SCAN+rVV10": 0.23, "HSE06": 0.01, "DD-RSH-CAM": 0.15}, {"member": "Mg3CdTe4 (P-43m)", "r²SCAN+rVV10": 1.83, "HSE06": 1.73, "DD-RSH-CAM": 2.07}], "agreement": {"margin": 0.05, "all methods": {"on_each_member's_sign": {"agree": 3, "disagree": 0, "too_close_to_tell": 1}, "on_each_pair's_order": {"agree": 6, "disagree": 0}}, "DD-RSH-CAM against HSE06": {"on_each_member's_sign": {"agree": 3, "disagree": 0, "too_close_to_tell": 1}, "on_each_pair's_order": {"agree": 6, "disagree": 0}, "mean_difference": 0.205, "mean_absolute_difference_as_percent_of_the_mean_size": 26.9, "mean_absolute_difference_in_changes_between_members_as_percent_of_their_mean_size": 15.9}, "r²SCAN+rVV10 against HSE06": {"on_each_member's_sign": {"agree": 2, "disagree": 0, "too_close_to_tell": 1}, "on_each_pair's_order": {"agree": 3, "disagree": 0}, "mean_difference": 0.14, "mean_absolute_difference_as_percent_of_the_mean_size": 15.8, "mean_absolute_difference_in_changes_between_members_as_percent_of_their_mean_size": 7.0}}}]}